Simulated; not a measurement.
{"formula": "V6O7F5", "space_group": "P1", "property": "magnetic ground state among collinear orders", "method": {"name": "r²SCAN+U (U = 1 eV on V)", "program": "dft", "known_error": "On oxides and halides with a U in our tests, it told rightly whether a magnet has a net moment or is an antiferromagnet in 158 of 184, missed measured ordered moments by 0.3 μB on average, and gave an order to 10 of 11 that really have none. Its competing phases and elements may have used any of our builds. Put on one zero, their energies agreed within 0.13 meV per atom in nine of ten, but about one magnetic run in fifty ended in another state."}, "notes": ["The moments are spins alone, and a site's is that within a sphere whose radius is about 0.4 of its atom's shortest bond.", "A label such as V1 counts that element's sites, in the structure's order.", "In our tests on oxides, the gap in r²SCAN with a U missed measured ones by 0.5 eV on average, and was about as often too wide as too narrow."], "caution": "Some of these results are doubtful; see the notes after them.", "structure": {"cell": {"a": 5.525, "b": 5.508, "c": 7.218, "alpha": 72.37, "beta": 72.81, "gamma": 71.57}, "sites": [["V", "1a", 0, 0, 0], ["V", "1a", 0.0029, 0.0798, 0.5188], ["V", "1a", 0.3095, 0.3745, 0.1776], ["V", "1a", 0.3567, 0.3624, 0.6732], ["V", "1a", 0.6478, 0.7221, 0.8362], ["V", "1a", 0.6512, 0.719, 0.3437], ["O", "1a", 0.1003, 0.1454, 0.708], ["O", "1a", 0.2998, 0.7277, 0.0131], ["O", "1a", 0.3498, 0.0231, 0.3415], ["O", "1a", 0.5587, 0.6054, 0.6383], ["O", "1a", 0.6434, 0.0702, 0.6662], ["O", "1a", 0.7613, 0.8008, 0.0446], ["O", "1a", 0.9525, 0.4071, 0.3474], ["F", "1a", 0.0346, 0.6793, 0.6662], ["F", "1a", 0.2209, 0.2677, 0.9744], ["F", "1a", 0.423, 0.4776, 0.3731], ["F", "1a", 0.698, 0.3336, 0.01], ["F", "1a", 0.8995, 0.9414, 0.3108]], "relaxed_in": "r²SCAN+U (U = 1 eV on V)", "starting_structure": "a calculated one from the Alexandria database"}, "values": {"magnetic_order": "ferromagnetic", "kind_of_order_is_decided_in_this_method": true, "net_moment_μB_per_formula_unit": 11.0, "magnetisation_T": 0.66, "site_moments_μB": {"V1": 1.45, "V2": 1.03, "V3": 1.55, "V4": 1.51, "V5": 1.53, "V6": 1.53, "O1": -0.08, "O2": -0.07, "O3": -0.06, "O4": -0.06, "O5": -0.07, "O6": -0.06, "O7": -0.06}, "list_of_orders": [{"order": "parallel spins", "energy_meV_per_magnetic_atom": 0}, {"order": "spins opposed in none of the V2–V3 pairs at 2.90 Å, all of the V1–V6 pairs at 3.00 Å, none of the V4–V6 pairs at 3.01 Å, all of the V3–V5 pairs at 3.15 Å, none of the V2–V5 pairs at 3.17 Å, none of the V4–V5 pairs at 3.53 Å, none of the V3–V6 pairs at 3.53 Å and none of the V3–V4 pairs at 3.64 Å", "energy_meV_per_magnetic_atom": 12.9}, {"order": "spins opposed in all of the V2–V3 pairs at 2.90 Å, all of the V1–V6 pairs at 3.00 Å, none of the V4–V6 pairs at 3.01 Å, none of the V3–V5 pairs at 3.15 Å, none of the V2–V5 pairs at 3.17 Å, none of the V4–V5 pairs at 3.53 Å, all of the V3–V6 pairs at 3.53 Å and all of the V3–V4 pairs at 3.64 Å", "energy_meV_per_magnetic_atom": 14.2}]}, "ground_state": {"method": "r²SCAN+U", "program": "dft", "energy_above_hull_meV_per_atom": 24}, "notes_on_the_results": {"notes": ["By their coarse meshes of k-points, the list's energies can be several meV off.", "This is the lowest state found from 46 collinear starts. The list's distances and energies, per V, are from rougher runs with fewer k-points, on the structure relaxed from parallel spins. With the two compared states relaxed and with the full k-points, the best other state of short period (spins opposed in none of the V2–V3 pairs at 2.90 Å, none of V1–V6 at 3.00 Å, all of V4–V6 at 3.01 Å, none of V3–V5 at 3.15 Å, none of V2–V5 at 3.17 Å, all of V4–V5 at 3.53 Å, none of V3–V6 at 3.53 Å and all of V3–V4 at 3.64 Å) lies 19.2 meV per V higher. An order that turns over less often, as with two layers up and two down, or unevenly, as with one spin in four, lies closer to parallel spins, at +11.2 meV per V with the full k-points, but isn't counted as the best other state. At least one more order whose period is longer than the shortest in its direction lies closer too, and isn't counted either. The list leaves out further states, from +21 up.", "The electrons with a U may settle in several states, and this is the lowest that a search found in this cell."]}}